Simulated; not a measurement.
{"formula": "BaTb2S4", "space_group": "Pnma", "property": "point defect", "of": {"defect": "interstitial Ba"}, "method": {"name": "HSE06 supercell at one k-point, with the atoms held where r²SCAN+rVV10 left them after a search in PBEsol, and corrected for its size", "program": "VASP 6.6.1, with our DFT code for the band gap and the permittivities, and pydefect 0.10.1 for the correction"}, "notes": ["Charges from +2 to 0 were calculated, in a supercell of 84 atoms whose images lie 12.1 Å apart. There, at one mean-value k-point, away from Γ, VASP relaxed seven defect structures with PBEsol, and then, with r²SCAN+rVV10, the best at each charge that the defect held. A relaxation stops, often at its first step in the second functional, once it is predicted to gain under 4 meV more in the first or 8 meV in the second, and that gain is counted. One that runs out of steps may have up to 50 meV left. The size correction (after Kumagai and Oba) uses a static permittivity of 13.7 to 15.5 by axis.", "Only its likeliest places were calculated, so a lower one may have been missed. Only the nearest neighbours are listed, so longer bonds may be left out.", "The remaining notes are on the crystal's structure and ground state.", "Tb is calculated as trivalent, with its 4f electrons held in the core, so their moment and levels are left out. Its PAW file is pslibrary's, regenerated with an added f projector that was set by agreement with VASP.", "The gap in r²SCAN+rVV10 is usually too narrow, but the 4f levels that are left out, above all Pr's and Tb's, can really lie inside a wide gap, and make the real one narrower still."], "caution": "Some of these results are doubtful; see the notes after them.", "structure": {"cell": {"a": 12.22, "b": 4.044, "c": 14.525}, "sites": [["Ba", "4c", 0.2432, 0.25, 0.1614], ["Tb", "4c", 0.0697, 0.25, 0.392], ["Tb", "4c", 0.0781, 0.25, 0.8979], ["S", "4c", 0.0808, 0.25, 0.5781], ["S", "4c", 0.2916, 0.25, 0.8345], ["S", "4c", 0.3737, 0.25, 0.5229], ["S", "4c", 0.4791, 0.25, 0.2827]], "relaxed_in": "r²SCAN+rVV10", "starting_structure": "a calculated one from the Materials Project"}, "values": {"host_band_gap_eV": 2.58, "stable_charges": [2, 1, 0], "further_charges_may_be_stable": true, "transition_levels": [{"charges": "+2/+1", "above_valence_band_eV": null, "below_conduction_band_eV": null}, {"charges": "+1/0", "above_valence_band_eV": null, "below_conduction_band_eV": null}]}, "ground_state": {"method": "r²SCAN+rVV10", "program": "our DFT code", "energy_above_hull_meV_per_atom": 0, "magnetic_order_without_4f_moments": "none"}, "notes_on_the_results": {"notes": ["VASP then ran HSE06 on two of the defect's structures and on the perfect cell, with the atoms held. Those are the states that were stable in r²SCAN or might become so, and the hybrid hasn't tested any other charge. The valence-band top is the perfect cell's highest level, moved by r²SCAN's step from its k-point to the true top, and the gap of 2.6 eV is HSE06's by our DFT code. The 4f electrons of Tb are held in the core, so any band edge, level or trapping that they would bring is left out.", "A carrier is widely spread in the hybrid. In so small a cell its exchange with itself and the size correction then make its level too deep, so that isn't settled.", "As the Fermi level rises through the gap, the defect's charge goes from +2 to +1, then 0. (+2/+1) isn't settled, and came out 2.41 eV above the valence-band top and 0.17 eV below the conduction-band bottom. (+1/0) isn't settled: at a charge of 0, a further electron may well be held like the one before it, but this method can't show by how much. It isn't known whether the defect can turn negative.", "Counting from the valence-band top, the study from r²SCAN+rVV10's energies, in the same gap, has (+2/+1) shallow, about 0.13 eV from the conduction-band bottom by a hydrogen-like model; (+1/0) shallow, about 0.032 eV from the conduction-band bottom by a hydrogen-like model.", "At a charge of +2, it has 5 S at 2.76 to 2.96 Å, 1 Ba at 3.17 Å and 2 Tb at 3.33 Å. At a charge of +1, with one unpaired electron and 44% of the atoms' spin on six Tb and one Ba, it has 5 S at 2.77 to 2.97 Å, 1 Ba at 3.14 Å and 3 Tb at 3.33 to 3.36 Å.", "At a charge of +1 a carrier has a wide orbital, which in so small a cell gains up to 0.06 eV too much by exchange with itself, so it may be bound that much less.", "HSE06 often makes so wide a gap too narrow, by a few tenths of an eV or, in the widest, by over 2 eV, so levels may lie further from one edge or both than is given, and one just inside the true gap may be missed."], "on_the_method": {"known_error": "This sort of defect wasn't checked systematically, but donors' levels deeper than 0.1 eV were 0.3 eV from measured ones on average, and anion vacancies' 0.5 eV."}}, "run_times": {"this_property": ["Our DFT code, r²SCAN single point (28 atoms, 12 k-points): 29 s on 4 vCPUs (Intel Xeon).", "Our DFT code, r²SCAN single point (28 atoms, 81 k-points): 12 s on 16 vCPUs (Intel Xeon).", "Our DFT code, r²SCAN single point with band energies (28 atoms, 12 k-points, bands at 45 k-points): 22 s on 16 vCPUs (Intel Xeon).", "Our DFT code, r²SCAN single point with band energies, 2 runs (28 atoms, bands at 4 k-points): 35 s (24 k-points) and 40 s (12 k-points) on 4 vCPUs (Intel Xeon).", "Our DFT code, HSE06 single point (28 atoms, 12 k-points): 2.6 min on 32 vCPUs (Intel Xeon).", "Our DFT code, r²SCAN DFPT Γ-point phonons, permittivity and Born charges with their ground state (28 atoms, 24 k-points, 160-point k-mesh for the field's response in a reduced basis): 34 min on 16 vCPUs (Intel Xeon).", "pydefect, finite-size charge corrections, 10 runs: 2 to 4 s each on 4 vCPUs (AMD EPYC), summing to 27 s.", "Its runs, timed or not, include those on the perfect crystal, and the semilocal search for the defect's structures."]}}